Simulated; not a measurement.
{"what": "One Ar atom of 50 eV hits bare Mo(110), at 30° from the normal, as an ion from a plasma would", "aimed_at": "point 1 of an evenly scattered sequence, travelling at 198° from the x axis", "series": "Other records change one of the energy, the projectile, the angle, the aim and the surface.", "method": "Born–Oppenheimer dynamics on r²SCAN forces from plane-wave PAW DFT in VASP, at a cutoff of 400 eV, with the PAW files Mo_sv_GW and Ar_GW, the Γ point, Gaussian smearing of 0.2 eV and no dipole correction. Our script moved the atoms by velocity Verlet, with a varying time step. The slab was relaxed in r²SCAN, to forces of 0.03 eV/Å, and starts at rest, with no thermal or zero-point motion. The Ar arrives as a neutral atom with 50 eV far from the surface, and stands for an ion that has been neutralised on its way in. The atoms at the slab's back are on weak springs, with friction and a mass of at least 16 daltons, so that they take up the shock as a deep solid would. Atoms over 5.4 Å to the side of the first contact have a weaker friction, which takes up what would have spread sideways, unless the projectile has touched them or they're off their sites. Spin-polarised states are tried as atoms come loose, but only for H and for those with two or more unpaired electrons when free, and not always for fast ones, which can be taken out from 1 Å beyond a bond's length. If a trial's state is lower, and the atom or group that gains the moment is loose, that gets the difference back as motion, having been pulled back by too high a state. Otherwise the difference is lost. Whatever comes clear of the slab is taken out of the cell, and its energy is corrected for the rest of its way by calculating it and the slab apart. The run ends 60 fs after the last atom had 1 eV or was on its way out, or at a limit of time or steps. It goes on for up to 510 fs after the hardest collision while a halogen, or a projectile heavier than He, is driven in and most of the energy is potential, since it may then rebound. This one first stopped at 188 fs, and was continued in case a displaced atom had been slow only at its turning point. If a bond has changed, an atom other than H is over 2 Å from its place, or the slab has gained or lost an atom, it's then relaxed with its back held, which is a sudden quench.", "surface": "The slab was cut from the bulk crystal, with 5 atomic layers. The lowest 2 are held at the bulk's places. For this impact it was repeated sideways, to 2.17 times the area. The cell is Mo₁₃₀, over 182 Å², and 8.8 Å thick. Here only 26 atoms count as its back, and the rest are free.", "known_errors": "This is one trajectory, and no yield or mean. The first collision changes smoothly with the aim and the energy, but what leaves and what damage stays can change wholly with a shift of a few tenths of an Å, as a real surface's vibrations would bring. The surface is undamaged, where one under a plasma is soon disordered. The electrons stay in their ground state, so an ion's neutralisation energy and any heating of the electrons are left out. The usual cells' sizes and frictions were tested with the learned potential NEP89 and a ZBL repulsion, on 780 impacts of Ar at 25 to 75 eV on 13 surfaces, against cells of about 800 to 1,500 atoms, which for the amorphous ones were wider but no deeper. The projectile's fate was the same in 97%, and the energy that it kept differed by a mean 0.4% of the impact's. Where either cell lost an atom off its top, both lost as many in about 70%. The counts of broken bonds differed by 28% of their mean. In r²SCAN this method passed our check against measured scattering and trapping of noble gases on Pt and W, which doesn't test damage or sputtering. For Xe of 4 to 14 eV on Pt(111), the 89 of 96 trajectories that left at the measured angles lost a mean 47% of their energy, against 53% measured at 800 K (Rettner, Barker and Bethune, Phys. Rev. Lett. 67, 2183 (1991), read off a later replot). Their mean error was 11% of the loss, and 34% of its larger changes, of which 94% had the right sign. That met the mark that we had set beforehand. Of He atoms of 8, 15 and 25 eV on W(100), in a narrower cell of 64 atoms with the c(2×2) reconstruction, 0 of 32, 4 of 32, 9 of 32 weren't reflected, which a thin slab and a short run overstate, against 1%, 6%, 20% measured (van Gorkum and Kornelsen, Radiat. Eff. 52, 25 (1980)). That met the mark that we had set beforehand.", "depths": "Depths count down from the host's top, which is the highest atom of its own elements in the slab at rest, outside any loose molecule, and are negative above that. Bonds are judged by distance.", "first_atoms_near_the_line_of_flight_in_r²SCAN": [{"atom": "Mo", "depth_Å": 0.0, "off_the_line_by_Å": 0.55, "bonded_to": "10 Mo", "its_shortest_bond_Å": 2.64, "Bader_charge_e": -0.06}, {"atom": "Mo", "depth_Å": 2.12, "off_the_line_by_Å": 0.63, "bonded_to": "14 Mo", "its_shortest_bond_Å": 2.64, "Bader_charge_e": 0.06}, {"atom": "Mo", "depth_Å": 4.37, "off_the_line_by_Å": 0.84, "bonded_to": "14 Mo", "its_shortest_bond_Å": 2.72, "Bader_charge_e": 0.02}, {"atom": "Mo", "depth_Å": 4.37, "off_the_line_by_Å": 1.84, "bonded_to": "14 Mo", "its_shortest_bond_Å": 2.72, "Bader_charge_e": 0.02}], "outcome_in_r²SCAN": "The Ar is reflected, and keeps 20.86 eV (41.7% of its energy). Nothing else leaves within 686 fs. No bond is left broken or new.", "the_trajectory_in_r²SCAN": {"fs": 686, "steps": 177, "the_projectile's_greatest_depth_Å": -1.14, "its_closest_approaches_Å": {"Mo": 1.39}, "what_came_clear": [{"what": "Ar", "through": "the top", "clear_after_fs": 85, "kinetic_energy_far_away_eV": 20.86, "degrees_from_the_normal": 50, "turned_by_degrees": 109, "cost_of_the_rest_of_its_way_when_taken_out_eV": 0.02}], "greatest_kinetic_energy_of_one_of_the_slab's_atoms_eV": {"Mo": {"in_the_trajectory": 25.94, "from_a_head-on_collision_of_two_free_atoms": 41.51}}, "where_the_energy_is_at_the_end_eV": {"the_motion_of_all_that_left": 20.86, "the_motion_of_all_that_stayed": 5.2, "potential_energy": 5.63, "taken_up_by_friction": 18.65, "lost_by_the_total's_error": -0.35}, "some_steps": {"columns": ["fs", "the projectile's depth, Å", "its kinetic energy, eV", "its nearest atom, Å", "the slab's kinetic energy, eV", "the potential energy, eV"], "rows": [[0.8, -4.07, 49.99, "Mo 4.23", 0.0, -0.03], [5.0, -3.51, 49.96, "Mo 3.81", 0.0, 0.0], [9.2, -2.94, 49.79, "Mo 3.25", 0.0, 0.16], [13.4, -2.38, 49.26, "Mo 2.61", 0.0, 0.68], [17.6, -1.82, 46.21, "Mo 1.98", 0.02, 3.66], [22.4, -1.29, 23.51, "Mo 1.44", 2.16, 24.32], [24.6, -1.16, 10.95, "Mo 1.39", 9.26, 30.02], [29.8, -1.23, 17.13, "Mo 1.87", 25.53, 7.23], [43.4, -1.88, 19.58, "Mo 2.23", 17.5, 13.04], [56.6, -2.68, 20.67, "Mo 2.86", 17.22, 12.22], [69.6, -3.51, 20.87, "Mo 3.86", 15.84, 13.4], [82.5, -4.34, 20.89, "Mo 4.49", 12.28, 16.82], [128.2, null, null, null, 6.09, 20.84], [673.8, null, null, null, 5.17, 5.89]]}}, "the_hardest_collision": {"about": "The step with the greatest force on the projectile, before anything had left. Its potential energy counts from the slab at rest and the projectile far away, and is a single point in each method on r²SCAN's structures. ", "fs": 24.6, "depth_Å": -1.16, "nearest_atom": "Mo", "distance_Å": 1.39, "r²SCAN_force_eV_per_Å": 107.2, "the_projectile's_kinetic_energy_eV": 10.95, "potential_energy_eV": {"r²SCAN": 30.02, "r²SCAN+rVV10": 29.82, "PBEsol": 28.86, "RPBE": 30.59}, "the_methods'_spread": "1.73 eV, which is 3% of the impact's energy", "potential_energy_in_tests_eV": {"r²SCAN with a cutoff of 600 eV": 29.89, "r²SCAN with more k-points": 30.18}}, "starting_structure": {"about": "36 atoms at and beneath the first contact, relaxed in r²SCAN. All places are in Cartesian Å, with x and y from the aim, and z from the host's top. The line of flight crosses x = y = 0 at z = 2.00.", "cell": [[8.532, -10.725, 0.0], [13.745, 4.022, 0.0], [0.0, 0.0, 22.8]], "atoms": ["Mo -0.59 -0.64 0.00", "Mo 2.26 0.70 0.00", "Mo -0.11 2.04 0.00", "Mo 1.78 -1.98 0.00", "Mo -2.95 0.70 0.00", "Mo -1.06 -3.32 0.00", "Mo 2.73 3.38 0.00", "Mo 4.63 -0.64 0.00", "Mo -2.48 3.38 0.00", "Mo -3.43 -1.98 0.00", "Mo 0.36 4.72 0.00", "Mo 1.31 -4.66 0.00", "Mo 5.10 2.04 0.00", "Mo 4.15 -3.32 0.00", "Mo 0.84 0.03 -2.12", "Mo -1.53 1.37 -2.12", "Mo 1.31 2.71 -2.12", "Mo 0.36 -2.65 -2.12", "Mo -2.01 -1.31 -2.12", "Mo 3.21 -1.31 -2.12", "Mo 3.68 1.37 -2.12", "Mo -1.06 4.05 -2.12", "Mo 2.73 -3.99 -2.12", "Mo -4.38 0.03 -2.12", "Mo -3.90 2.71 -2.12", "Mo -2.48 -3.99 -2.12", "Mo 4.15 4.05 -2.12", "Mo 1.78 5.39 -2.12", "Mo -0.11 -5.33 -2.12", "Mo -0.59 -0.64 -4.37", "Mo 2.26 0.70 -4.37", "Mo -0.11 2.04 -4.37", "Mo 1.78 -1.98 -4.37", "Mo -2.96 0.70 -4.37", "Mo -1.06 -3.32 -4.37", "Mo 2.73 3.38 -4.37"]}, "run_times": ["r²SCAN relaxation in VASP, 2 runs (130 atoms): 4,029 to 4,378 s each on 32 vCPUs (AMD EPYC).", "single points of a free atom or molecule in VASP, in several spin states (r²SCAN), 2 runs (1 atoms): 32 to 34 s each on 16 vCPUs (AMD EPYC, Intel Xeon).", "a leg of a r²SCAN trajectory in VASP, 7 runs (131 atoms): 2,002 to 12,632 s each on 32 vCPUs (AMD EPYC, Intel Xeon).", "r²SCAN relaxation in VASP, after an impact (130 atoms): 11,794 s on 32 vCPUs (AMD EPYC).", "single points in VASP (r²SCAN, r²SCAN+rVV10, PBEsol, RPBE), 2 runs (130 to 131 atoms): 2,425 to 2,795 s each on 32 vCPUs (AMD EPYC, Intel Xeon).", "single points of a free atom or molecule in VASP, in several spin states (r²SCAN, r²SCAN+rVV10, PBEsol, RPBE) (1 atoms): 54 s on 16 vCPUs (AMD EPYC).", "r²SCAN single point in VASP, with Bader's charges by critic2 (130 atoms): 1,314 s on 32 vCPUs (AMD EPYC).", "single point in VASP (r²SCAN), 4 runs (130 to 131 atoms): 2,263 to 4,945 s each on 32 vCPUs (AMD EPYC, Intel Xeon)."]}